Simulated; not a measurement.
{"formula": "Ag2TeO4", "space_group": "Pbam", "property": "band gap", "method": {"name": "HSE06, without phonons or spin–orbit coupling, but for the values that name the coupling", "program": "dft", "known_error": "In our tests on 80 compounds of Cu or Ag, HSE06 missed the measured gap by 0.35 eV on average, and was usually too narrow."}, "notes": ["The change that spin–orbit coupling makes to the gap is from HSE06 made self-consistent with it.", "Coordinates of k are in the reciprocal axes of the conventional cell.", "The remaining notes are on the crystal's structure and ground state.", "r²SCAN puts Cu's and Ag's filled d levels too high, so such a compound's gap is typically 0.8 to 1.5 eV too narrow, and can close."], "values": {"band_gap_eV": 0.92, "gap_type": "indirect", "valence_top_at": "zone-boundary point k = (0, 0, 0.5)", "conduction_bottom_at": "Γ", "least_direct_gap_eV": 0.95, "least_direct_gap_at": "Γ", "band_gap_with_spin_orbit_eV": 0.89, "least_direct_gap_with_spin_orbit_eV": 0.94}, "structure": {"cell": {"a": 5.646, "b": 10.852, "c": 3.078}, "sites": [["Ag", "4g", 0.0434, 0.3149, 0], ["Te", "2b", 0, 0, 0.5], ["O", "4g", 0.2178, 0.0418, 0], ["O", "4h", 0.119, 0.839, 0.5]], "relaxed_in": "r²SCAN", "starting_structure": "a calculated one from the Alexandria database"}, "ground_state": {"method": "r²SCAN", "program": "dft", "energy_above_hull_meV_per_atom": 44, "band_gap_eV": 0.0, "band_gap_with_spin_orbit_eV": 0.0, "magnetic_order": "none"}, "notes_on_the_results": {"notes": ["The structure was relaxed as a metal's, since r²SCAN leaves it no gap.", "The remaining notes are on the crystal's structure and ground state.", "The crystal lies 44 meV per atom above another structure of this formula, one from the Materials Project in space group C2/c."]}, "run_times": {"this_property": ["HSE06 single point with band energies, 6 runs (14 atoms): from 18 s (40 k-points, bands at 4 k-points) to 38 s (135 k-points, bands at 7 k-points) on 16 vCPUs (AMD EPYC), summing to 2.6 min.", "HSE06 single point, 3 runs (14 atoms): from 16 s (40 k-points) to 30 s (135 k-points) on 16 vCPUs, summing to 65 s.", "HSE06+SOC single point (14 atoms, 64 k-points): 2.4 min on 16 vCPUs (AMD EPYC).", "HSE06+SOC single point with band energies (14 atoms, 64 k-points, bands at 4 k-points): 2.0 min on 32 vCPUs (AMD EPYC).", "Together these used 2.7 vCPU-hours."]}}